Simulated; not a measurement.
{"formula": "W6MoCr", "space_group": "P4/mmm", "property": "orbital make-up of the electronic states", "method": {"name": "r²SCAN, with Löwdin's projections of the states", "program": "our DFT code", "known_error": "In our tests on 61 crystals, our DFT code and VASP agreed within 0.05 eV on a centre and 1 point on a share nine times in ten, but another choice of orbitals often changes a share by 10 to 60% of itself, and typically moves a centre by 0.1 eV, or by 0.3 for an early metal's d and 0.7 for a metal's p."}, "notes": ["Our DFT code projects the states on free atoms' orbitals, made orthogonal by Löwdin's method, and our own script averages over energy, so counts and shares are approximate.", "A shell's centre is the mean energy of the middle 80% of its filled states, over all its element's atoms, and its marks are the means around their 10% and 90% points. Its count includes its share of the bonds, so a formally empty shell has one too.", "Energies are from the Fermi level, and states are counted down to −17 eV. A shell may have gaps between its marks, so its centre is a mean and needn't be a level. Weight in a distant band can pull a mark far out, and the centre too.", "Densities of states are of both spins, and are converged to about 5%, except beside narrow peaks and in dips. Those at the Fermi level are averaged over about 0.1 eV, so beside a steep edge they take in its tail.", "The rest of the states lies in shells that aren't named, such as most elements' outer s, or in no orbital, as between the atoms. Most metals' empty p shells aren't projected on, so their neighbours' counts and shares take in part of that weight.", "These states are calculated without spin–orbit coupling, which would split W 5d.", "The remaining notes are on the crystal's structure and ground state.", "r²SCAN puts the magnetic metals Cr, Fe and Co too low in energy beside many of their compounds, so one that has been made can seem unstable, most of all where that element is among its competing phases."], "structure": {"cell": {"a": 4.43, "c": 6.269}, "sites": [["W", "1a", 0, 0, 0], ["W", "1d", 0.5, 0.5, 0.5], ["W", "4i", 0, 0.5, 0.2462], ["Mo", "1b", 0, 0, 0.5], ["Cr", "1c", 0.5, 0.5, 0]], "relaxed_in": "r²SCAN", "starting_structure": "a calculated one from the Open Quantum Materials Database"}, "values": {"filled_shells": {"W 5d": {"electrons_per_atom": 4.9, "centre_eV": -3.16, "lower_mark_eV": -5.3, "upper_mark_eV": -1.3}, "Mo 4d": {"electrons_per_atom": 5.2, "centre_eV": -3.16, "lower_mark_eV": -5.5, "upper_mark_eV": -1.2}, "Cr 3d": {"electrons_per_atom": 5.1, "centre_eV": -2.22, "lower_mark_eV": -4.5, "upper_mark_eV": -0.8}}, "states_at_the_fermi_level_per_eV_per_atom": 0.5, "mean_states_per_eV_per_atom_in_ranges_from_the_fermi_level": {"−1.5 to 0 eV": 0.56, "−0.3 to 0 eV": 0.42, "0 to 0.3 eV": 0.44, "0 to 1.5 eV": 0.91}, "shares_at_the_fermi_level_percent": {"W 5d": 52, "Cr 3d": 22, "Mo 4d": 12, "the rest": 14}, "states_at_the_fermi_level_per_eV_per_atom_of_its_element": {"W 5d": 0.35, "Mo 4d": 0.48, "Cr 3d": 0.87}}, "ground_state": {"method": "r²SCAN", "program": "our DFT code", "energy_above_hull_meV_per_atom": 73, "magnetic_order": "none"}, "notes_on_the_results": {"notes": ["Within 1.5 eV of the Fermi level the density of states, per eV and atom and averaged over about 0.1 eV, is highest (1.41) at +1.25 eV. Within 1.5 eV of the Fermi level it is lowest (0.38) at −0.60 eV."]}, "run_times": {"this_property": ["Our DFT code, r²SCAN single point with density of states (8 atoms, 384 k-points, 2,475-point k-mesh for the density of states): 13 s on 16 vCPUs (AMD EPYC)."]}}